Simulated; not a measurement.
{"formula": "BaHfSi3O9", "space_group": "P-6c2", "property": "point defect", "of": {"defect": "P on Si's site"}, "method": {"name": "r²SCAN supercell at one k-point, searched from several starting structures in PBEsol, corrected for its size, and set against HSE06's band edges", "program": "VASP 6.6.1, with our DFT code for the band edges and the permittivity, and pydefect 0.10.1 for the correction", "known_error": "Twenty donors' levels were 0.15 eV from measured ones on average, but the seven deeper than 0.1 eV were 0.4 off and the worst 1.4; formation energies were 0.5 eV off for Schottky and Frenkel pairs, nearly all in halides, and a like calculation of neutral oxygen vacancies was 0.8 eV off."}, "notes": ["Charges from +1 to −1 were calculated, in a supercell of 84 atoms whose images lie 10.0 Å apart. There, at one mean-value k-point, away from Γ, VASP relaxed twelve defect structures with PBEsol, and then, with r²SCAN, the best at each charge that the defect held. A relaxation stops, often at its first step in the second functional, once it is predicted to gain under 4 meV more in the first or 8 meV in the second, and that gain is counted. One that runs out of steps may have up to 50 meV left. The size correction (after Kumagai and Oba) uses a static permittivity of 8.5 to 8.9 by axis.", "The remaining notes are on the crystal's structure and ground state.", "The gap in r²SCAN is typically 20 to 30% too narrow, by our tests."], "caution": "Some of these results are doubtful; see the notes after them.", "structure": {"cell": {"a": 6.772, "c": 10.021}, "sites": [["Ba", "2a", 0, 0, 0], ["Hf", "2c", "1/3", "2/3", 0], ["Si", "6k", 0.4443, 0.0529, 0.25], ["O", "6k", 0.4202, 0.2827, 0.25], ["O", "12l", 0.0869, 0.4081, 0.1165]], "relaxed_in": "r²SCAN", "starting_structure": "a calculated one from the Materials Project"}, "values": {"host_band_gap_eV": 6.48, "stable_charges": [1, -1], "transition_levels": [{"charges": "+1/-1", "above_valence_band_eV": 5.07, "below_conduction_band_eV": 1.41}], "formation_energy_with_fermi_level_at_valence_band_top_eV": {"+1": -3.17, "-1": 6.97}, "formation_energy_with_fermi_level_in_mid_gap_eV": 0.07, "growth_for_these_energies": {"favours_the_defect": "most", "chemical_potentials_from_elements_at_0_K_eV": {"P": 0.0, "Si": -1.74}, "in_equilibrium_with": ["elemental P", "solid HfSiO₄ from the Materials Project", "solid SiO₂ from the Materials Project", "solid Ba₃(PO₄)₂ from the Materials Project"]}}, "ground_state": {"method": "r²SCAN", "program": "our DFT code", "energy_above_hull_meV_per_atom": 0, "magnetic_order": "none"}, "notes_on_the_results": {"notes": ["Aligned by the mean electrostatic potential, HSE06's valence-band top lies 0.81 eV below r²SCAN's, and its conduction-band bottom 0.36 eV above r²SCAN's, whose gap is 5.31 eV with the supercell's settings. These values leave out spin–orbit coupling, which hardly changes the ground state's gap. Unless it is said below, a deep level stays put while those edges move, so its depth changes by that edge's shift.", "The level (+1/−1) takes more than one electron at once (negative U), and there the charge 0 lies 0.40 eV higher with its electron self-trapped (and its self-interaction taken out).", "At a charge of +1, it has 4 O at 1.52 to 1.57 Å, where Si had 4 O at 1.61 to 1.64 Å. At a charge of −1, it has 3 O at 1.60 to 1.69 Å, where Si had 4 O at 1.61 to 1.64 Å (of which 1 O is now 2.95 Å away), and one O atom has moved 1.4 Å away from the defect's site.", "The following capture's numbers are only for information, and aren't settled, since one of its two states is never stable. At a charge of 0 the defect can capture a hole from the valence-band top, which frees 5.47 eV. The atoms then move, by 6.8 amu^½ Å in mass-weighted distance, and give 3.73 eV to phonons, so the emission peaks at 1.74 eV. Of that relaxation, 0.44 eV is the correction for the cell's size, mostly for the ions' polarisation beyond it. The motion and its forces are only those within the cell. By the forces that set off that motion, the phonons' mean energy is 57 meV, and so the Huang–Rhys factor is 66. That makes the band 1.08 eV wide at half its height in the cold, and 1.21 eV at 300 K. The two states' parabolas cross 0.20 eV up, which is the classical barrier to capture without light. Any error in HSE06's gap passes into these energies. This capture is at the level (+1/0), 5.47 eV above the valence-band top and 1.01 eV below the conduction-band bottom. That isn't among the levels above, since the state at a charge of 0 misses being stable by 0.40 eV where it comes nearest. In that state the electron traps itself. 33% of its orbital is on one P, with 56% in all on three O nearby. The P's 4 bonds to O, of 1.52 to 1.57 Å, lengthen by between 0.05 and 0.34 Å. At one O, the angle between its two bonds closes from 135° to 118°.", "At a charge of +1 at least one starting structure didn't settle, or rearranged the whole cell, and is left out.", "With the Fermi level at the valence-band top, the formation energy is 2.30 eV at a charge of 0. By these runs that charge is never stable.", "O₂ is taken as no richer than at 1000 K and 1 bar, and all else is at 0 K. With the Fermi level less than 3.17 eV above the valence-band top its energy is below zero, so it would form until it had pushed the Fermi level back.", "Only the nearest neighbours are listed, so longer bonds may be left out. HSE06 often makes so wide a gap too narrow, by a few tenths of an eV or, in the widest, by over 2 eV, so levels may lie further from one edge or both than is given, and one just inside the true gap may be missed. The edges' error also passes into the formation energies of charged states, and of those with a shallow or localised carrier."]}, "run_times": {"this_property": ["Our DFT code, r²SCAN single point (28 atoms, 48 k-points): 12 s on 4 vCPUs (AMD EPYC 9R45).", "Our DFT code, HSE06 single point with band energies (28 atoms, 18 k-points, bands at 1 k-point): 69 s on 16 vCPUs (AMD EPYC).", "Our DFT code, r²SCAN single point with band energies (28 atoms, 75 k-points, bands at 4 k-points): 25 s on 4 vCPUs (AMD EPYC).", "Our DFT code, r²SCAN DFPT Γ-point phonons, permittivity and Born charges with their ground state (28 atoms, 48 k-points, further k-points of its own for the field's response): 93 s on 16 vCPUs (AMD EPYC).", "pydefect, finite-size charge corrections, 15 runs: 2 to 5 s each on 4 vCPUs (AMD EPYC), summing to 37 s.", "Its runs, timed or not, include those on the perfect crystal, and any on an element, but not those behind its hull of competing phases."]}}